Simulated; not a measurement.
{"formula": "LaYV2O8", "space_group": "I-4m2", "property": "spin–orbit splittings at the band edges", "method": {"name": "r²SCAN with spin–orbit coupling", "program": "dft", "known_error": "In our tests on 11 semiconductors with no atom heavier than tellurium, r²SCAN's split-off energies were typically 5% under the measured ones (in Carrier and Wei, arXiv:cond-mat/0403409), while its gaps are usually too narrow, and its spin splittings have had only one test against measurement (Sakano et al., arXiv:1205.3005)."}, "notes": ["The bands, and so the gap, were made self-consistent with spin–orbit coupling, with no atom moved.", "Coordinates of k are in the reciprocal axes of the conventional cell.", "The remaining notes are on the crystal's structure and ground state.", "In our tests on thirteen oxides of pentavalent V, the gap in r²SCAN was from 13% narrower than the measured one to 30% wider, and more often wider."], "structure": {"cell": {"a": 7.304, "c": 6.412}, "sites": [["La", "2a", 0, 0, 0], ["Y", "2c", 0, 0.5, 0.25], ["V", "2b", 0, 0, 0.5], ["V", "2d", 0, 0.5, 0.75], ["O", "8i", 0.1848, 0, 0.6645], ["O", "8i", 0.3242, 0, 0.0747]], "relaxed_in": "r²SCAN", "starting_structure": "a guess, made by putting other elements into another crystal's structure, and relaxing or resizing it with learned potentials"}, "values": {"r²SCAN_gap_without_the_coupling_eV": 3.39, "r²SCAN_gap_with_the_coupling_eV": 3.39, "valence_top_at": "near k = (0.42, 0, 0.46)", "conduction_bottom_at": "Γ", "valence_spin_splitting_meV": 1, "valence_spin_splitting_coefficient_α_eV_Å": "under 0.05", "conduction_spin_splitting_meV": 0, "conduction_spin_splitting_coefficient_α_eV_Å": "under 0.05"}, "ground_state": {"method": "r²SCAN", "program": "dft", "energy_above_hull_meV_per_atom": 18, "magnetic_order": "none"}, "notes_on_the_results": {"notes": ["Without the coupling, neither edge is a threefold level that lies clear of the other bands, so no split-off energy is given.", "Spins at the valence edge: the band's two branches lie within 1 meV of each other. Near the zone-boundary point k = (0.5, 0, 0.5) they have no splitting that is linear in k, or one with a coefficient under 0.05 eV Å. The fit gives about 0.019, which is too small to be resolved here.", "Spins at the conduction edge: the band's two branches lie within 1 meV of each other. Near Γ they have no splitting that is linear in k, or one with a coefficient under 0.05 eV Å."]}, "run_times": {"this_property": ["r²SCAN+SOC single point with band energies (12 atoms, 4×4×4 k-mesh, with a search for the band edges over many further k-points): 20 s on 16 vCPUs (AMD EPYC)."]}}